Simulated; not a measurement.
{"formula": "Hf3ZrO8", "space_group": "P1", "property": "dielectric response", "method": {"name": "r²SCAN perturbation theory, at 0 K", "program": "dft", "known_error": "In our tests against measurements, in r²SCAN, electronic permittivities under 5, in transition metals' compounds, were typically 10% off (4 crystals), and static ones from 20 to 40 were 16% off (20, mostly measured at room temperature)."}, "notes": ["The indices and the reflectance, at normal incidence, hold well below the gap and above the vibrations, and the polarisability is by Clausius and Mossotti's relation. A single permittivity is a mean over directions, and the single index and the reflectance follow from the mean electronic permittivity. The principal indices are listed lowest first, and the birefringence is their spread.", "Tensors have x along a and y in the plane of a and b, and a Born tensor is that of the atom at its site's listed position, with a row for each direction of the field. An element's sites are numbered in the structure's order.", "The listed frequencies are harmonic, at Γ and transverse, with each degenerate set given once. Stability away from Γ wasn't calculated.", "The static permittivity is for a cell that keeps its shape, so it leaves out any part from a piezoelectric strain.", "The values leave out spin–orbit coupling.", "The remaining notes are on the crystal's structure and ground state.", "The gap in r²SCAN is typically 20 to 30% too narrow, by our tests."], "values": {"static_permittivity": 22.6, "electronic_permittivity": 4.79, "ionic_permittivity": 17.8, "refractive_index": 2.19, "principal_refractive_indices": [2.167, 2.173, 2.223], "birefringence": 0.056, "reflectance_below_the_gap": 0.139, "electronic_polarisability_Å3_per_formula_unit": 17.9, "static_permittivity_tensor": [[24.8, -0.1, 0.2], [-0.1, 23.2, 0.1], [0.2, 0.1, 19.8]], "electronic_permittivity_tensor": [[4.94, -0.01, 0], [-0.01, 4.72, 0], [0, 0, 4.7]], "born_charges_e": [{"site": "Hf1", "mean": 5.24, "tensor": [[5.54, 0.19, 0.38], [0.2, 4.97, 0.02], [-0.03, -0.05, 5.2]]}, {"site": "Hf2", "mean": 5.23, "tensor": [[5.53, 0.1, -0.34], [0.24, 5.09, -0.02], [-0.01, 0.02, 5.08]]}, {"site": "Hf3", "mean": 5.23, "tensor": [[5.4, -0.16, 0.33], [-0.24, 5.08, -0.07], [0.05, 0.06, 5.19]]}, {"site": "Zr", "mean": 5.3, "tensor": [[5.58, -0.18, -0.31], [-0.26, 5.12, 0.06], [0.03, -0.02, 5.21]]}, {"site": "O1", "mean": -2.68, "tensor": [[-3.04, 0.76, -0.79], [0.72, -2.53, -0.3], [-0.98, -0.26, -2.47]]}, {"site": "O2", "mean": -2.65, "tensor": [[-2.96, 0.7, 0.73], [0.66, -2.49, 0.31], [0.93, 0.28, -2.49]]}, {"site": "O3", "mean": -2.66, "tensor": [[-2.95, -0.71, 0.76], [-0.67, -2.51, -0.31], [0.96, -0.29, -2.51]]}, {"site": "O4", "mean": -2.65, "tensor": [[-2.93, -0.69, -0.75], [-0.68, -2.54, 0.34], [-0.93, 0.31, -2.49]]}, {"site": "O5", "mean": -2.6, "tensor": [[-2.54, 0.22, -0.12], [0.19, -2.55, 0.26], [-0.16, 0.24, -2.69]]}, {"site": "O6", "mean": -2.6, "tensor": [[-2.56, 0.25, 0.13], [0.21, -2.55, -0.28], [0.18, -0.24, -2.69]]}, {"site": "O7", "mean": -2.59, "tensor": [[-2.55, -0.25, 0.09], [-0.19, -2.56, 0.26], [0.13, 0.21, -2.67]]}, {"site": "O8", "mean": -2.58, "tensor": [[-2.53, -0.24, -0.11], [-0.17, -2.53, -0.27], [-0.16, -0.26, -2.67]]}], "infrared_active_frequencies_cm-1": [123, 128, 138, 144, 154, 164, 166, 228, 252, 262, 279, 282, 308, 312, 323, 328, 338, 373, 381, 393, 406, 457, 480, 484, 526, 550, 580, 591, 632, 654, 678, 694, 737], "permittivity_that_each_adds": [0.79, 0.23, 0.17, 0.07, 0.49, 0.74, 0.59, 3.88, 0.64, 1.0, 0.23, 1.35, 0.06, 0.77, 0.26, 0.1, 1.65, 0.08, 1.91, 1.82, 0.06, 0.59, 0.04, 0.03, 0.14, 0.02, 0.0, 0.03, 0.04, 0.0, 0.0, 0.01, 0.07], "other_optical_frequencies_cm-1": [], "highest_polar_longitudinal_frequency_cm-1": 790}, "structure": {"cell": {"a": 5.041, "b": 5.069, "c": 5.256, "alpha": 90.09, "beta": 90.01, "gamma": 90.15}, "sites": [["Hf", "1a", 0, 0, 0], ["Hf", "1a", 0, 0.5007, 0.4353], ["Hf", "1a", 0.5346, 0.5004, 0.9356], ["Zr", "1a", 0.5329, 0.0008, 0.4989], ["O", "1a", 0.1954, 0.1417, 0.3358], ["O", "1a", 0.2008, 0.6429, 0.1035], ["O", "1a", 0.3369, 0.1406, 0.8374], ["O", "1a", 0.3373, 0.6371, 0.6027], ["O", "1a", 0.7301, 0.2514, 0.1981], ["O", "1a", 0.7312, 0.7498, 0.2353], ["O", "1a", 0.8069, 0.2504, 0.7001], ["O", "1a", 0.8076, 0.7491, 0.7367]], "relaxed_in": "r²SCAN", "starting_structure": "an ordered model of a disordered alloy, made by putting other elements into a structure from the Materials Project or the Crystallography Open Database and relaxing it with the learned potential PET-OMat"}, "ground_state": {"method": "r²SCAN", "program": "dft", "energy_above_hull_meV_per_atom": 20, "magnetic_order": "none"}, "notes_on_the_results": {"notes": ["Of the 17.8 that the ions add to the mean permittivity, 3.88 comes from the vibration at 228 cm⁻¹ (kinetic energy 84% O and 15% Hf), 1.91 from that at 381 cm⁻¹ (88% O) and 1.82 from that at 393 cm⁻¹ (89% O). The lowest vibration that adds 0.1 or more is at 123 cm⁻¹ (63% Hf and 32% O), and adds 0.79. The polar vibrations' mean frequency, weighted by what each adds and taken over inverse squares, is 235 cm⁻¹.", "The lowest optical vibration's kinetic energy is 63% Hf and 32% O, and the highest one's 99% O."]}, "run_times": {"this_property": ["r²SCAN DFPT Γ-point phonons, permittivity and Born charges with their ground state (12 atoms, 90 k-points, 90-point k-mesh for the density and further k-points of its own for the field's response): 76 s on 16 vCPUs (Intel Xeon)."]}}